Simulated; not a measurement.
{"formula": "SrAg2Sn2", "space_group": "I4/mmm", "property": "Mössbauer parameters", "of": {"nucleus": "119Sn"}, "method": {"name": "r²SCAN", "program": "dft", "known_error": "In our tests its isomer shifts missed 27 measured ones by 0.12 mm/s on average, and its splittings were typically a quarter off, and too large for tin(II)."}, "notes": ["The parameters are for atoms at rest. The splitting has the sign of eQVzz, for the excited nucleus's tabulated quadrupole moment Q of −132 mb (Stone, IAEA, INDC(NDS)-0833, 2021).", "The isomer shift is against CaSnO₃ or SnO₂, from the density at the nucleus by a straight line that is fitted to measured shifts. How well it ranks similar crystals hasn't been tested.", "Spin–orbit coupling is left out, which can move the gradients at and beside Sn. In our tests it moved some heavy elements' by next to nothing, and Bi's in Bi₂Se₃ by over half."], "structure": {"cell": {"a": 4.698, "c": 11.632}, "sites": [["Sr", "2a", 0, 0, 0], ["Ag", "4d", 0, 0.5, 0.25], ["Sn", "4e", 0, 0, 0.3787]], "relaxed_in": "r²SCAN", "starting_structure": "a measured one from the Crystallography Open Database"}, "values": {"sites": {"Sn": {"isomer_shift_mm_per_s": 1.94, "quadrupole_splitting_mm_per_s": -0.59, "Vzz_1e21_V_per_m2": 7.07, "asymmetry": 0, "Vzz_axis": "along c (towards a neighbouring Sn)"}}}, "ground_state": {"method": "r²SCAN", "program": "dft", "energy_above_hull_meV_per_atom": 0, "magnetic_order": "none"}, "notes_on_the_results": {"notes": ["By Löwdin's projections, Sn's valence shell holds 1.45 s and 3.13 p electrons, of which the p orbital along the axis of Vzz holds 0.91 electrons, and the two across it 1.11 each on average. These counts move charge from anions to cations, so they compare only between sites with like neighbours, and to about 0.03 electron. So small an imbalance says little about the gradient. In a few test crystals an s electron was worth about +3.6 mm/s of shift, and a p electron −0.4."]}, "run_times": {"this_property": ["r²SCAN single point with electric field gradients, 2 runs (5 atoms): 12 s (1,600 k-points) and 19 s (3,087 k-points) on 4 vCPUs (AMD EPYC).", "r²SCAN single point (5 atoms, 864 k-points): 7 s on 4 vCPUs (AMD EPYC).", "Together these used 2.5 vCPU-minutes."]}}